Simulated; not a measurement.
{"formula": "Nb2PtSe2S4", "space_group": "C2/m", "property": "electric field gradients and quadrupole couplings", "method": {"name": "r²SCAN+rVV10", "program": "dft", "known_error": "In our tests on 74 crystals, 83 quadrupole couplings of various elements lay typically 10% from the measured ones, and within 25% four times in five, though small ones can be far off."}, "notes": ["The gradients are for atoms at rest. Vzz is the tensor's principal value of largest size. A coupling is the size of eQVzz/h, for the isotope's tabulated quadrupole moment Q (Stone, IAEA, INDC(NDS)-0833, 2021). A site's number counts its element's sites in the structure's order.", "Spin–orbit coupling is left out, which can move the gradients at and beside Pt. In our tests it moved some heavy elements' by next to nothing, and Bi's in Bi₂Se₃ by over half."], "caution": "Some of these results are doubtful; see the notes after them.", "structure": {"cell": {"a": 12.254, "b": 3.311, "c": 9.965, "beta": 115.24}, "sites": [["Pt", "2a", 0, 0, 0], ["Nb", "4i", 0.3196, 0, 0.7078], ["Se", "4i", 0.0017, 0, 0.2472], ["S", "4i", 0.2093, 0, 0.1247], ["S", "4i", 0.3322, 0, 0.4532]], "relaxed_in": "r²SCAN+rVV10", "starting_structure": "a calculated one from the Open Quantum Materials Database"}, "values": {"sites": {"Pt": {"Vzz_1e21_V_per_m2": null}, "Nb": {"Vzz_1e21_V_per_m2": 4.67, "asymmetry": 0.65, "Vzz_axis": "at 88° to its shortest bond (to S)", "isotope": "93Nb", "quadrupole_coupling_size_MHz": 36.1, "highest_NQR_line_MHz": 5.81}, "Se": {"Vzz_1e21_V_per_m2": -13.7, "asymmetry": 0.93}, "S1": {"Vzz_1e21_V_per_m2": 6.49, "asymmetry": 0.06, "isotope": "33S", "quadrupole_coupling_size_MHz": 10.9, "highest_NQR_line_MHz": 5.45}, "S2": {"Vzz_1e21_V_per_m2": -1.4, "asymmetry": 0.81, "isotope": "33S", "quadrupole_coupling_size_MHz": 2.35, "highest_NQR_line_MHz": 1.3}}}, "ground_state": {"method": "r²SCAN+rVV10", "program": "dft", "energy_above_hull_meV_per_atom": 30, "magnetic_order": "none"}, "notes_on_the_results": {"notes": ["In 10²¹ V/m², Vzz comes out as +8.93 (asymmetry 0.86) at Pt. That isn't given as a value, since it's what is left of large parts that cancel, on which our codes have disagreed.", "By Löwdin's projections, Nb's d orbitals hold 3.93 electrons, and dxy + dx²−y² − (dxz + dyz)/2 − dz² is +0.04, with z along the axis of Vzz. These counts move charge from anions to cations, so they compare only between sites with like neighbours, and to about 0.03 electron. A positive imbalance makes Vzz more positive, but uneven p orbitals, which aren't counted, often outweigh it.", "At Se, S1 and S2, a coarser mesh of k-points may change the gradient by up to a quarter, or by 0.04 × 10²¹ V/m² where it is small.", "Where the asymmetry is near 1, Vzz's sign and axis say little."]}, "run_times": {"this_property": ["r²SCAN+rVV10 single point with electric field gradients, 2 runs (9 atoms): 18 s (1,152 k-points) and 37 s (2,541 k-points) on 16 vCPUs (AMD EPYC).", "r²SCAN+rVV10 single point (9 atoms, 480 k-points): 19 s on 16 vCPUs (AMD EPYC).", "Together these used 20 vCPU-minutes."]}}